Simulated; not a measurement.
{"formula": "Pd2Ge", "space_group": "P4/nmm", "property": "relaxed structure and formation energy", "method": {"name": "r²SCAN", "program": "dft", "known_error": "On alloys and other crystals with few anions or none in our tests, it missed measured formation enthalpies by 0.05 eV per atom and volumes by 1.5% on average. Its competing phases and elements may have used any of our builds. Put on one zero, their energies agreed within 0.13 meV per atom in nine of ten, but about one magnetic run in fifty ended in another state."}, "notes": ["A learned potential took the relaxation's first steps, and DFT finished it. No distortion of lower symmetry was looked for, except any that an order of spins or orbitals brings, so the crystal may be unstable against one.", "The hull is built from a list of measured and predicted phases of these elements, in the same method. Most of those were relaxed by a learned potential and then loosely by DFT, which in a few left the potential's cell as it was.", "In our tests the cohesive energies of 22 transition metals missed by 0.4 eV per atom on average, and a compound carries its elements' errors in proportion.", "The states at the Fermi level are averaged over about 0.1 eV.", "A label such as Pd1 counts that element's sites, in the structure's order.", "The formation energy is relative to fcc Pd (ferromagnetic in r²SCAN, unlike the real metal; the moments lower that metal by about 10 meV per Pd atom) and diamond Ge."], "values": {"formation_energy_eV_per_atom": -0.475, "energy_above_hull_meV_per_atom": 47, "cohesive_energy_eV_per_atom": 4.5, "band_gap_eV": 0.0, "states_at_fermi_level_per_eV_per_atom": 0.18, "unenhanced_sommerfeld_coefficient_mJ_per_K2_per_mol_of_atoms": 0.42, "density_g_per_cm3": 10.21, "volume_Å3_per_atom": 15.48, "magnetic_order": "none", "dimensions_of_bonding": 3, "is_polar": false, "nearest_neighbours_Å": {"Pd–Ge": 2.41}, "neighbours": {"Pd1": "4 Ge at 2.52 Å and 8 Pd (4 at 2.69 and 4 at 3.02 Å) [cuboctahedron]", "Pd2": "5 Ge (1 at 2.41 and 4 at 2.78 Å) and 4 Pd at 3.02 Å", "Ge": "9 Pd (1 at 2.41, 4 at 2.52 and 4 at 2.78 Å)"}, "shortest_distances_of_other_pairs_Å": {"Ge–Ge": 3.81}, "lowest_mixture_of_other_formulas": [{"formula": "Pd21Ge8", "space_group": "I4_1/a", "share_of_atoms": 0.537, "formation_energy_eV_per_atom": -0.468, "structure_is_from": "the Materials Project"}, {"formula": "Pd3Ge2", "space_group": "Pnma", "share_of_atoms": 0.463, "formation_energy_eV_per_atom": -0.445, "structure_is_by_analogy": true}], "energy_above_that_mixture_meV_per_atom": -17}, "measured": ["Measured on GePd2 (Fe2P type, P-62m): density 10.69 g/cm³ (X-ray density)."], "structure": {"origin_choice": 2, "cell": {"a": 3.806, "c": 6.412}, "sites": [["Pd", "2a", 0.75, 0.25, 0], ["Pd", "2c", 0.25, 0.25, 0.3661], ["Ge", "2c", 0.25, 0.25, 0.7414]], "relaxed_in": "r²SCAN", "before_relaxation": {"source": "a calculated one from the Alexandria database", "space_group": "P4/nmm", "origin_choice": 2, "cell": {"a": 3.832, "c": 6.485}, "sites": [["Pd", "2a", 0.75, 0.25, 0], ["Pd", "2c", 0.25, 0.25, 0.3653], ["Ge", "2c", 0.25, 0.25, 0.7403]]}}, "notes_on_the_results": {"notes": ["The crystal lies 47 meV per atom above another structure of this formula, one from the Materials Project in space group P-62m. That structure has a formation energy of −0.522 eV per atom and 15.0 Å³ per atom, and is listed with 9 atoms in its primitive cell. On its own mesh of k-points, that structure's gap is zero in r²SCAN. The Materials Project or the COD lists a sample in that space group.", "No lower state came from starting with parallel spins."]}, "run_times": {"relaxation_and_ground_state": ["The learned potential PET-MAD, first guess at the structure, which DFT may not use (6 atoms): 13 s on 4 vCPUs (AMD EPYC).", "r²SCAN single point, 5 runs (6 atoms): from 6 s (384 k-points, light settings) to 9 s (384 k-points, spin-polarised, light settings) on 4 vCPUs (AMD EPYC), summing to 38 s.", "r²SCAN relaxation (6 atoms, 392 k-points, 4 steps): 9 s on 4 vCPUs (AMD EPYC).", "r²SCAN relaxation (6 atoms, 968 k-points, 4 steps): 6 s on 16 vCPUs (AMD EPYC).", "r²SCAN single point with band energies (6 atoms, 486 k-points, bands at 209 k-points): 14 s on 4 vCPUs (AMD EPYC).", "Together these used 6.5 vCPU-minutes."]}}